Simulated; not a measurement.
{"formula": "SrCaSn", "space_group": "P2_1/m", "property": "band gap under pressure", "method": {"name": "r²SCAN, from cells of slightly less and more volume with the shape and atoms relaxed, at 0 K", "program": "dft", "known_error": "In our tests of r²SCAN on nine mostly stiff crystals without moments, the gap's dE/d ln V was on average 1.0 eV from the measured one and its dE/dP 7 meV per GPa, though a soft crystal's error per GPa can be many times that."}, "notes": ["The slopes leave out spin–orbit coupling, which can change them."], "structure": {"cell": {"a": 8.469, "b": 5.111, "c": 14.645, "beta": 89.95}, "sites": [["Sr", "2e", 0.0098, 0.25, 0.2042], ["Sr", "2e", 0.524, 0.25, 0.1215], ["Sr", "2e", 0.6435, 0.25, 0.4134], ["Ca", "2e", 0.0161, 0.25, 0.5912], ["Ca", "2e", 0.1521, 0.25, 0.9567], ["Ca", "2e", 0.6451, 0.25, 0.7125], ["Sn", "2e", 0.2288, 0.25, 0.4079], ["Sn", "2e", 0.2747, 0.25, 0.7476], ["Sn", "2e", 0.7668, 0.25, 0.9236]], "relaxed_in": "r²SCAN", "starting_structure": "a calculated one from the Alexandria database"}, "values": {"gap_slope_with_pressure_meV_per_GPa": -38.4, "gap_slope_with_log_volume_eV": 1.24, "least_direct_gap_slope_with_log_volume_eV": 1.24, "hydrostatic_bulk_modulus_GPa": 32.2}, "ground_state": {"method": "r²SCAN", "program": "dft", "energy_above_hull_meV_per_atom": 19, "band_gap_eV": 0.54, "band_gap_with_spin_orbit_eV": 0.51, "magnetic_order": "none"}, "notes_on_the_results": {"notes": ["With 2% less and more volume (steps of 0.02 in ln V), and the shape and atoms relaxed, the pressure changes by +0.67 and −0.62 GPa, which is a bulk modulus of 32.2 GPa. Each 1% of volume changes a by 0.34%, b by 0.32% and c by 0.35%, and the angles too.", "The r²SCAN gap changes by −25 meV when squeezed and by +24 meV when stretched, so dE/d ln V is 1.24 eV and dE/dP is −38.4 meV per GPa.", "The gap stays direct, so the least direct gap has nearly the same slope.", "The remaining notes are on the crystal's structure and ground state.", "The crystal lies 19 meV per atom above another structure of this formula, a measured one (COD 1528699) in space group Pnma.", "At its size, the gap in r²SCAN is typically 20 to 40% too narrow, by our tests, and can be under half the real one."]}, "run_times": {"this_property": ["r²SCAN relaxation in a fixed cell, 7 runs (18 atoms, 60 k-points): from 23 s (1 step) to 78 s (4 steps) on 16 vCPUs (Intel Xeon), summing to 5.0 min.", "r²SCAN single point with band energies, 3 runs (18 atoms, 40 k-points, bands at 42 k-points): 31 to 45 s each on 16 vCPUs (Intel Xeon), summing to 1.9 min.", "Together these used 1.8 vCPU-hours."]}}